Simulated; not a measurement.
{"formula": "Cs2MgU2S6", "space_group": "C2/m", "property": "Bader charges", "method": {"name": "r²SCAN+rVV10, with Bader's analysis of the density", "program": "our DFT code", "known_error": "In our tests on over 100 crystals, our DFT code's and VASP's mean charges of an element differed by 0.01 e in the median, and by about 0.3 e at most, in perchlorates, where our DFT code's match a calculation with all the electrons."}, "notes": ["A Bader charge is not an oxidation state: in a salt it's usually smaller, and in an alloy it also counts how the atoms share the space.", "Our own script averages the atoms' charges, and gives any maximum of the density on a bond between two like atoms of a non-metal or metalloid to those atoms.", "Electrons between the atoms, as in an electride, count as an atom's unless the density has a maximum there.", "The values leave out spin–orbit coupling.", "The remaining notes are on the crystal's structure and ground state.", "A partly filled 5f shell has several states in r²SCAN, and a calculation can end in one that is up to 0.1 eV per atom above the lowest, with another gap and another ranking of the magnetic orders.", "The ground state's moments on uranium are the spins alone, without the orbital moments that spin–orbit coupling brings. The real moments on uranium, and their order, may be quite different, or they may vanish.", "r²SCAN puts the filled 5f levels of uranium too high and the empty ones too low, which can close a gap, and then makes its magnetic order unreliable.", "r²SCAN+rVV10 can give a metal moments that are too large, or that the real one lacks, and can choose the wrong order."], "caution": "The crystal's structure or ground state is in some doubt; see the notes after the results.", "values": {"mean_charges_e": {"Cs": 0.82, "Mg": 1.71, "U": 2.1, "S": -1.26}, "mean_basin_volumes_Å3": {"Cs": 37.0, "Mg": 6.2, "U": 19.5, "S": 32.8}}, "structure": {"cell": {"a": 6.86, "b": 11.878, "c": 8.47, "beta": 105.4}, "sites": [["Cs", "4g", 0, 0.1641, 0], ["Mg", "2c", 0, 0, 0.5], ["U", "4h", 0, 0.3341, 0.5], ["S", "4i", 0.2713, 0, 0.3262], ["S", "8j", 0.2243, 0.1673, 0.6774]], "relaxed_in": "r²SCAN+rVV10", "starting_structure": "a calculated one from the Alexandria database"}, "ground_state": {"method": "r²SCAN+rVV10", "program": "our DFT code", "energy_above_hull_meV_per_atom": 26, "magnetic_order": "ferromagnetic", "kind_of_order_is_decided_in_this_method": false}, "notes_on_the_results": {"notes": ["The basins leave out 5% of the cell, where the density is under 0.001 electrons per bohr³.", "The remaining notes are on the crystal's structure and ground state.", "The magnetic order is undecided, since the lowest states are too close to rank with confidence.", "The ground state's bands, in r²SCAN+rVV10, touch or overlap only slightly, and that functional can close a real gap."]}, "run_times": {"this_property": ["Our DFT code, r²SCAN+rVV10 single point with Bader charges (11 atoms, 384 k-points, spin-polarised): 1.8 min on 16 vCPUs (AMD EPYC)."]}}